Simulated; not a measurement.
{"material": "Hf0.5Zr0.5O2 with Si on 6.25% of the cation sites, as a (001) film at -3% biaxial strain", "wanted": "its permittivity, stiffness and piezoelectric constants", "series": ["Hf0.5Zr0.5O2 with 2 Si on cation sites, in a cell of 32 formula units, as a (001) film: the strain changes", "Fluorite oxides with 2 Si on cation sites, in a cell of 32 formula units, as a (001) film at -3% strain: the host changes", "Hf0.5Zr0.5O2 with 2 X on cation sites, in a cell of 32 formula units, as a (001) film at -3% strain: the element X changes"], "method": "Plane-wave PAW DFT in our DFT code, at 0 K, in a neutral periodic cell of 32 formula units, Hf15Zr15Si2O64, with a smooth cutoff centred at 570 eV (510 in HSE06). Structures were searched with the learned potential PET-MAD, and relaxed on the forces of r²SCAN+rVV10. The cations are in one fixed quasi-random arrangement. The search for the tetragonal phase leans against forms in which Hf and Zr lose their eighth bond, so such a form can lie lower. The film is a bulk cell with no surfaces, whose plane is held at this strain from the same composition's stress-free polar phase (positive is tensile). It can stretch and shear out of that plane. The other phases are clamped to that plane, each in the lowest of the orientations that fit it best. One that wasn't found may last in an orientation that fits less well. Values in r²SCAN, PBEsol and LDA are each relaxed again in that functional, on its own lattice. Gaps are between the last filled and the first empty level on four k-points that include Γ, after a search for lower electronic states, and HSE06's are on the r²SCAN+rVV10 structures. Optical permittivities and Born charges are by perturbation theory, on k-points that our DFT code refines. The ions' harmonic response, the stiffness and the Berry phases are by finite differences on the k-point (¼, ¼, ¼).", "definitions": "Permittivities are relative and at fixed strain, stiffnesses are at fixed field, and piezoelectric constants are the proper ones. All are those of one domain, with no part from moving walls, hopping defects or a change of phase. Axes 1, 2 and 3 are x, y and z, which lie along or near each cell's a, b and c. In the polar phase a is the long axis, and c points along the polarisation as counted from the fluorite structure. The tetragonal phase has a cell like the fluorite's, and its fourfold axis is that of its largest shift, which is usually a. d33f is along the normal of the film, with the plane across it clamped. A mean is a third of the trace. Stiffnesses are the slopes of the stress in the strained state, and C13 is that of σ3. The effective polar frequency is that at which one vibration with all the Born charges' strength would give the ions' part of the permittivity. The shifts are means along axis 3, for a field or a strain along it, and linearity is tested only there. Coordinations are Hoppe's effective ones.", "known_errors": ["Mean errors of r²SCAN+rVV10 against measurements at room temperature, with marks that were set beforehand: monoclinic and polar fluorites' static permittivity, 17% on 4 values (mark 25%); bulk yttria-stabilised zirconia's static permittivity, 21% on 4 values (mark 20%) and 44% on 1 change with doping, which misses; doped tetragonal and cubic films' static permittivity, 41% on 6 values (mark 25%), which misses; yttria-stabilised zirconia's optical permittivity, 9% on 1 value (mark 10%).", "For HfO2 and its alloys alone, the sizes were off by these amounts: static permittivity −31 to +145% (8 values).", "For ZrO2 and its alloys alone, the sizes were off by these amounts: static permittivity −11 to +27% (6 values); optical permittivity +9% (1 value).", "Laboratories differ by up to about half on these permittivities. Stiffnesses, piezoelectric constants, strained films and uncompensated vacancies weren't checked against measurements.", "Against denser k-meshes, in one or two doped cells, the semilocal permittivities, stiffnesses and e33 moved by 0.2% at most, and the shears' e by under 2%, but the one k-point splits tetragonal HfO2's two equal principal values by up to 6%.", "In 16 polar cells VASP, along our DFT code's patterns of shifts, differed on average by 2.9% in the ions' part of ε33, 3.7% in e33 and 0.6% in C33.", "In 3 doped hafnias, the standard deviation between two or three quasi-random arrangements was 0 to 2% in the monoclinic phase's mean static permittivity, 1 to 5% in the polar one's, 18 to 39% in the tetragonal one's and 7 to 43% in e33.", "In 5 doped zirconias, the standard deviation between two or three quasi-random arrangements was 0 to 1% in the monoclinic phase's mean static permittivity, 1 to 10% in the polar one's, 2 to 7% in the tetragonal one's and 3 to 32% in e33."], "doubts": ["Some of these results are doubtful; see the notes after them."], "phases": {"polar orthorhombic (Pca2₁)": {"mean_static_permittivity": {"r²SCAN+rVV10": 21.5, "r²SCAN": 22.3, "PBEsol": 22.5, "LDA": 21.3}, "static_permittivity_normal_to_the_film": {"r²SCAN+rVV10": 24.5, "r²SCAN": 25.3, "PBEsol": 25.3, "LDA": 23.7}, "static_permittivity_11_22_33": {"r²SCAN+rVV10": [18.8, 21.2, 24.5], "r²SCAN": [19.6, 22.0, 25.3], "PBEsol": [19.8, 22.5, 25.3], "LDA": [18.6, 21.5, 23.7]}, "mean_optical_permittivity": {"r²SCAN+rVV10": 4.84, "r²SCAN": 4.82, "PBEsol": 5.27, "LDA": 5.27}, "e33_C_per_m2": {"r²SCAN+rVV10": -0.09, "r²SCAN": 0.15, "PBEsol": 0.0, "LDA": -0.37}, "e31_C_per_m2": {"r²SCAN+rVV10": -0.67, "r²SCAN": -0.85, "PBEsol": -0.6, "LDA": -0.45}, "e32_C_per_m2": {"r²SCAN+rVV10": -1.71, "r²SCAN": -1.67, "PBEsol": -1.65, "LDA": -1.65}, "e15_C_per_m2": {"r²SCAN+rVV10": 0.05, "r²SCAN": 0.03, "PBEsol": 0.05, "LDA": 0.09}, "e24_C_per_m2": {"r²SCAN+rVV10": 0.85, "r²SCAN": 0.87, "PBEsol": 0.88, "LDA": 0.89}, "d33f_pm_per_V": {"r²SCAN+rVV10": -0.23, "r²SCAN": 0.42, "PBEsol": 0.01, "LDA": -0.96}, "C11_C22_C33_GPa": {"r²SCAN+rVV10": [456, 377, 371], "r²SCAN": [438, 372, 362], "PBEsol": [438, 364, 357], "LDA": [470, 384, 384]}, "C23_C13_C12_GPa": {"r²SCAN+rVV10": [157, 138, 206], "r²SCAN": [152, 129, 194], "PBEsol": [155, 136, 201], "LDA": [164, 152, 221]}, "C44_C55_C66_GPa": {"r²SCAN+rVV10": [93, 102, 140], "r²SCAN": [91, 97, 131], "PBEsol": [86, 95, 135], "LDA": [92, 103, 145]}, "gap_eV": {"r²SCAN+rVV10": 4.43, "r²SCAN": 4.43, "PBEsol": 3.86, "LDA": 3.87, "HSE06": 5.6}, "lattice_constants_A": {"r²SCAN+rVV10": [5.135, 4.872, 5.146], "r²SCAN": [5.16, 4.883, 5.157], "PBEsol": [5.124, 4.867, 5.142], "LDA": [5.07, 4.83, 5.104]}, "what_explains_them_in_r²SCAN+rVV10": {"angles_deg": [91.4, 90.0, 90.0], "volume_per_cation_site_A3": 32.18, "density_g_per_cm3": 8.266, "by_element": {"Si": {"coordination": 4.6, "bond_A": 1.74, "bader_charge_e": 3.29, "mean_born_charge_e": 4.06, "shift_against_O_pm_per_MV_per_cm": 0.02, "shift_against_O_pm_per_percent_of_strain": -1.73}, "Hf": {"coordination": 6.7, "bond_A": 2.109, "bader_charge_e": 2.72, "mean_born_charge_e": 5.22, "shift_against_O_pm_per_MV_per_cm": 0.76, "shift_against_O_pm_per_percent_of_strain": -0.33}, "Zr": {"coordination": 6.6, "bond_A": 2.122, "bader_charge_e": 2.69, "mean_born_charge_e": 5.33, "shift_against_O_pm_per_MV_per_cm": 0.89, "shift_against_O_pm_per_percent_of_strain": -0.22}, "O": {"coordination": 3.1, "bond_A": 2.067, "bader_charge_e": -1.37, "mean_born_charge_e": -2.6}}, "mean_stress_in_the_plane_GPa": -11.0, "anions'_mean_polar_shift_A": 0.28, "effective_polar_frequency_per_cm": 328, "ions'_part_of_the_permittivity_33": {"linear": 19.7, "between fields of ±1 MV/cm": 19.7}, "with_the_ions_clamped": {"e33_C_per_m2": 0.58, "C33_GPa": 443}, "ions'_part_of_e33_C_per_m2": {"linear": -0.66, "between strains of ±0.5%": -0.66}}}, "tetragonal (P4₂/nmc)": {"orientation": "It has its fourfold axis along the film's normal.", "mean_static_permittivity": {"r²SCAN+rVV10": 26.8, "r²SCAN": 25.4, "PBEsol": 26.7, "LDA": 27.4}, "static_permittivity_normal_to_the_film": {"r²SCAN+rVV10": 19.2, "r²SCAN": 19.7, "PBEsol": 20.3, "LDA": 19.4}, "static_permittivity's_principal_values": {"r²SCAN+rVV10": [19.1, 27.6, 33.7], "r²SCAN": [19.5, 25.9, 31.0], "PBEsol": [20.1, 28.4, 31.6], "LDA": [19.1, 27.3, 35.8]}, "mean_optical_permittivity": {"r²SCAN+rVV10": 4.77, "r²SCAN": 4.74, "PBEsol": 5.18, "LDA": 5.2}, "gap_eV": {"r²SCAN+rVV10": 4.61, "r²SCAN": 4.61, "PBEsol": 4.07, "LDA": 4.06, "HSE06": 5.78}, "lattice_constants_A": {"r²SCAN+rVV10": [5.135, 4.872, 5.265], "r²SCAN": [5.16, 4.883, 5.286], "PBEsol": [5.124, 4.867, 5.257], "LDA": [5.07, 4.83, 5.2]}, "share_of_Hf_and_Zr_with_eight_bonds_of_those_that_vacancies_allow": {"r²SCAN+rVV10": 0.47, "r²SCAN": 0.37, "PBEsol": 0.43, "LDA": 0.53}, "what_explains_them_in_r²SCAN+rVV10": {"angles_deg": [86.3, 89.2, 90.0], "volume_per_cation_site_A3": 32.86, "density_g_per_cm3": 8.095, "by_element": {"Si": {"coordination": 4.0, "bond_A": 1.66, "bader_charge_e": 3.32, "mean_born_charge_e": 3.93, "shift_against_O_pm_per_MV_per_cm": 0.36}, "Hf": {"coordination": 6.2, "bond_A": 2.102, "bader_charge_e": 2.72, "mean_born_charge_e": 5.21, "shift_against_O_pm_per_MV_per_cm": 0.51}, "Zr": {"coordination": 6.6, "bond_A": 2.133, "bader_charge_e": 2.69, "mean_born_charge_e": 5.29, "shift_against_O_pm_per_MV_per_cm": 0.6}, "O": {"coordination": 3.0, "bond_A": 2.061, "bader_charge_e": -1.37, "mean_born_charge_e": -2.58}}, "mean_stress_in_the_plane_GPa": -6.1, "anions'_mean_tetragonal_shift_along_a_b_c_A": [0.01, 0.03, 0.34], "effective_polar_frequency_per_cm": 279, "ions'_part_of_the_permittivity_33": {"linear": 14.5, "between fields of ±1 MV/cm": 14.6}}}, "monoclinic (P2₁/c)": {"orientation": "It has its long axis (when stress-free) along the film's normal and its twofold axis in the film's plane.", "mean_static_permittivity": {"r²SCAN+rVV10": 20.3, "r²SCAN": 21.2, "PBEsol": 19.9, "LDA": 18.5}, "static_permittivity_normal_to_the_film": {"r²SCAN+rVV10": 17.8, "r²SCAN": 18.3, "PBEsol": 18.1, "LDA": 17.1}, "static_permittivity's_principal_values": {"r²SCAN+rVV10": [16.2, 18.9, 25.9], "r²SCAN": [16.4, 19.8, 27.4], "PBEsol": [17.0, 18.7, 23.9], "LDA": [16.4, 17.5, 21.7]}, "mean_optical_permittivity": {"r²SCAN+rVV10": 4.65, "r²SCAN": 4.63, "PBEsol": 5.06, "LDA": 5.07}, "gap_eV": {"r²SCAN+rVV10": 4.62, "r²SCAN": 4.63, "PBEsol": 4.06, "LDA": 4.04, "HSE06": 5.78}, "lattice_constants_A": {"r²SCAN+rVV10": [5.135, 4.872, 5.44], "r²SCAN": [5.16, 4.883, 5.459], "PBEsol": [5.124, 4.867, 5.434], "LDA": [5.07, 4.83, 5.387]}, "what_explains_them_in_r²SCAN+rVV10": {"angles_deg": [90.5, 99.0, 90.0], "volume_per_cation_site_A3": 33.61, "density_g_per_cm3": 7.914, "by_element": {"Si": {"coordination": 4.8, "bond_A": 1.731, "bader_charge_e": 3.31, "mean_born_charge_e": 4.14, "shift_against_O_pm_per_MV_per_cm": 0.28}, "Hf": {"coordination": 6.4, "bond_A": 2.099, "bader_charge_e": 2.72, "mean_born_charge_e": 5.19, "shift_against_O_pm_per_MV_per_cm": 0.47}, "Zr": {"coordination": 6.3, "bond_A": 2.11, "bader_charge_e": 2.68, "mean_born_charge_e": 5.27, "shift_against_O_pm_per_MV_per_cm": 0.54}, "O": {"coordination": 3.0, "bond_A": 2.062, "bader_charge_e": -1.37, "mean_born_charge_e": -2.58}}, "mean_stress_in_the_plane_GPa": -8.1, "effective_polar_frequency_per_cm": 331, "ions'_part_of_the_permittivity_33": {"linear": 13.2, "between fields of ±1 MV/cm": 13.2}}}}, "r²SCAN+rVV10_structure_of_the_polar_phase": {"cell_A": [[10.271, 0.0, 0.0], [0.0, 9.744, 0.0], [0.003, -0.251, 10.289]], "fractional_positions": {"Si": "0.9756 0.0206 0.9544; 0.7763 0.5226 0.7014", "Hf": "0.9821 0.9884 0.5078; 0.0171 0.7611 0.2512; 0.9896 0.4917 0.4973; 0.0151 0.2707 0.7486; 0.7294 0.7685 0.4969; 0.7358 0.2624 0.5087; 0.5149 0.7510 0.7462; 0.5175 0.7563 0.2506; 0.4821 0.4840 0.0084; 0.4821 0.4910 0.5034; 0.5194 0.2657 0.7570; 0.2683 0.9834 0.2551; 0.2275 0.7606 0.0074; 0.2322 0.7620 0.5049; 0.2330 0.2497 0.9973", "Zr": "0.0112 0.7580 0.7567; 0.9784 0.4766 0.0042; 0.0161 0.2501 0.2530; 0.7622 0.9853 0.7549; 0.7714 0.9843 0.2450; 0.7394 0.7508 0.0032; 0.7675 0.4855 0.2578; 0.7342 0.2588 0.9995; 0.4849 0.9835 0.0026; 0.4826 0.9934 0.5041; 0.5199 0.2564 0.2559; 0.2661 0.9901 0.7586; 0.2676 0.4920 0.7559; 0.2655 0.4873 0.2504; 0.2350 0.2583 0.5015", "O": "0.8757 0.8614 0.8857; 0.8755 0.8492 0.6291; 0.8714 0.8527 0.3814; 0.8687 0.8268 0.1379; 0.9151 0.5744 0.7910; 0.8100 0.5890 0.5547; 0.9395 0.5821 0.3156; 0.8088 0.5701 0.0618; 0.8818 0.3310 0.8857; 0.8737 0.3741 0.6364; 0.8736 0.3469 0.3838; 0.8785 0.3404 0.1336; 0.9435 0.0828 0.8059; 0.8139 0.0893 0.5721; 0.9400 0.0782 0.3161; 0.8344 0.0654 0.0381; 0.6192 0.8794 0.8738; 0.6269 0.9025 0.6261; 0.6210 0.8998 0.3745; 0.6307 0.8930 0.1243; 0.6903 0.6435 0.7844; 0.5605 0.6698 0.5575; 0.6871 0.6633 0.3165; 0.5660 0.6591 0.0675; 0.6127 0.3851 0.8926; 0.6444 0.4167 0.6448; 0.6227 0.3974 0.3876; 0.6280 0.3958 0.1359; 0.6847 0.1591 0.8160; 0.5638 0.1747 0.5683; 0.6922 0.1624 0.3206; 0.5769 0.1505 0.0774; 0.3636 0.8497 0.8785; 0.3790 0.8530 0.6300; 0.3712 0.8481 0.3795; 0.3838 0.8488 0.1282; 0.4361 0.5863 0.8243; 0.3149 0.5901 0.5726; 0.4381 0.5825 0.3171; 0.3102 0.5856 0.0706; 0.3659 0.3511 0.8786; 0.3848 0.3557 0.6299; 0.3700 0.3528 0.3794; 0.3810 0.3447 0.1270; 0.4378 0.0892 0.8215; 0.3109 0.0852 0.5698; 0.4375 0.0849 0.3227; 0.3163 0.0828 0.0698; 0.1044 0.9135 0.8976; 0.1250 0.8999 0.6370; 0.1220 0.8999 0.3864; 0.1378 0.8832 0.1421; 0.1784 0.6700 0.8197; 0.0621 0.6669 0.5670; 0.1852 0.6591 0.3251; 0.0609 0.6548 0.0658; 0.1209 0.4043 0.8748; 0.1306 0.4016 0.6253; 0.1204 0.3947 0.3754; 0.1285 0.3804 0.1237; 0.1858 0.1703 0.8081; 0.0575 0.1709 0.5608; 0.1887 0.1612 0.3135; 0.0620 0.1380 0.0410"}}, "notes_on_the_results": {"doubts": ["The methods disagree widely on the polar phase's e33, in C/m²: from -0.37 to 0.15.", "In every method the tetragonal cell has distorted with the cell's own period, and only 37 to 53% of the Hf and Zr that could have eight bonds keep them. That can halve its permittivity.", "In every method the monoclinic cell lies 34 to 37% of the way from the pure phase to the tetragonal phase, so its permittivity can be far from an undistorted one's."]}, "run_times": ["one phase's search with PET-MAD, and its r²SCAN+rVV10 relaxations in our DFT code, 3 runs (96 atoms): 593 to 823 s each on 4 vCPUs (AMD EPYC).", "one phase's search with PET-MAD, and its r²SCAN+rVV10 relaxations in our DFT code, 3 runs (96 atoms): 344 to 672 s each on 8 vCPUs (AMD EPYC).", "one phase's r²SCAN+rVV10 relaxations in our DFT code as a clamped film, with starts and steps from PET-MAD, 3 runs (96 atoms): 639 to 807 s each on 8 vCPUs (Intel Xeon).", "r²SCAN+rVV10 relaxations and responses to fields and strains, for 3 phases, in our DFT code (96 atoms): 7,940 s on 16 vCPUs (Intel Xeon Platinum 8375C).", "the phases relaxed again in r²SCAN, in our DFT code, with steps from PET-MAD (96 atoms): 409 s on 8 vCPUs (Intel Xeon).", "r²SCAN relaxations and responses to fields and strains, for 3 phases, in our DFT code (96 atoms): 4,151 s on 16 vCPUs (Intel Xeon).", "the phases relaxed again in PBEsol, in our DFT code, with steps from PET-MAD (96 atoms): 274 s on 8 vCPUs (Intel Xeon).", "PBEsol relaxations and responses to fields and strains, for 3 phases, in our DFT code (96 atoms): 1,254 s on 16 vCPUs (AMD EPYC).", "the phases relaxed again in LDA, in our DFT code, with steps from PET-MAD (96 atoms): 344 s on 8 vCPUs (Intel Xeon).", "LDA relaxations and responses to fields and strains, for 3 phases, in our DFT code (96 atoms): 1,149 s on 16 vCPUs (AMD EPYC).", "HSE06 single points in our DFT code, with a search for lower electronic states (96 atoms): 1,253 s on 16 vCPUs (Intel Xeon)."]}